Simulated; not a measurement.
{"formula": "CaTa2O6", "space_group": "Pnma", "property": "the electronic and static permittivities, Born charges and optical vibrations at Γ", "method": {"name": "the dielectric response, starting from the crystal as relaxed in PBE+D3", "program": "our DFT code", "run_in": "PBE+D3", "as_run": ["Our DFT code calculated the response to a field and the vibrations at Γ by perturbation theory in PBE+D3, for the relaxed crystal."], "by_quantity": ["birefringence: PBE+D3, of the electrons alone, at long wavelengths; in size", "refractive index: PBE+D3, of the electrons alone, at long wavelengths"], "in_general": "Perturbation theory gives the electronic permittivity and, except in most magnets, the Born charges. Where it can't take the ground state's functional, another stands in. Harmonic vibrations give the ions' part. Against measurements, r²SCAN's electronic permittivity was typically 5% off (HSE06's 2%), at worst 31% high or 66% low, and the top frequency 3%. Across 120 crystals, r²SCAN's static permittivity was typically 4% off below 20, and 21% above. Our DFT code gives the electrons' response and force constants. A repeat uses VASP. Our own scripts take slopes where runs give only forces or Berry phases, impose symmetry and sum rules, find the modes, and apply Gonze and Lee's formulas."}, "notes": ["Our DFT code calculated the response to a field and the vibrations at Γ by perturbation theory in PBE+D3, for the relaxed crystal."], "values": {"electronic_permittivity": 4.92, "static_permittivity": 41.7, "refractive_index": 2.219, "birefringence": 0.208, "lowest_optical_vibration_at_Γ_in_cm⁻¹": 48, "highest_vibration_at_Γ_without_the_longitudinal_shift_in_cm⁻¹": 882, "highest_vibration_at_Γ_with_the_longitudinal_shift_in_cm⁻¹": 882}, "structure": {"cell": {"a": 11.124, "b": 7.523, "c": 5.364}, "sites": [["Ca", "4c", 0.0416, 0.25, 0.0421], ["Ta", "8d", 0.1412, 0.5058, 0.538], ["O", "4c", 0.1454, 0.25, 0.447], ["O", "4c", 0.3781, 0.25, 0.1664], ["O", "8d", 0.0244, 0.5418, 0.2698], ["O", "8d", 0.2119, 0.0621, 0.8719]], "relaxed_in": "PBE+D3", "starting_structure": "a measured one from the Crystallography Open Database"}, "notes_on_the_results": {"notes": ["Electronic permittivity ε∞, with the ions held: 5.04 along a, 5.32 along b and 4.40 along c, with a mean of 4.92. Well below the gap and above the vibrations, the mean gives a refractive index of 2.219, and the birefringence is 0.208.", "Born charges in e, as means over directions: Ca +2.66 (principal values +2.32, +2.43 and +3.24), Ta +6.91 (principal values +5.28, +7.45 and +8.00), O1 −2.95 (principal values −6.05, −1.59 and −1.21), O2 −2.92 (principal values −5.68, −1.78 and −1.30), O3 −2.56 (principal values −3.80, −2.20 and −1.68), O4 −2.75 (principal values −5.31, −1.78 and −1.16).", "Static permittivity, with the ions free and the cell held: 43.8 along a, 64.7 along b and 16.6 along c, with a mean of 41.7. Of the 36.8 that the ions add to the mean, 11.2 comes from the vibration at 121 cm⁻¹ (kinetic energy 63% Ta and 27% O), 5.83 from that at 199 cm⁻¹ (58% O and 40% Ca) and 4.35 from that at 102 cm⁻¹ (65% Ta, 22% O and 13% Ca). The polar vibrations' mean frequency, weighted by what each adds and taken over inverse squares, is 152 cm⁻¹.", "Optical vibrations at Γ, without the longitudinal shift, run from 48 to 882 cm⁻¹, and number 105. The lowest one's kinetic energy is 93% Ta, and the highest one's 99% O. With the field that a long polar wave brings, the polar vibrations reach 870 cm⁻¹ at most, so the highest frequency is still the 882 of one that isn't polar."]}, "run_times": {"this_calculation": ["Our DFT code, PBE+D3 DFPT Γ-point phonons, permittivity and Born charges with their ground state (36 atoms, 24 k-points, 128-point k-mesh for the field's response in a reduced basis): 6.7 min on 16 vCPUs (AMD EPYC)."]}}